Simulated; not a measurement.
{"title": "A matched pair for the selective deposition of HfO₂: Hf(NO₃)₄, with no inhibitor, on H-terminated Si and on SiO₂", "precursor": "Hf(NO₃)₄ [tetrakis(nitrato)hafnium]", "series": ["Selective deposition: Hf(NO₃)₄ [tetrakis(nitrato)hafnium], with no inhibitor, on two surfaces. The first is each member in turn, and the second is amorphous SiO₂ with 4.1 OH per nm²", "Selective deposition: each precursor, with no inhibitor, on two surfaces. The first is Si(100)-(2×1), with one H on each dimer atom, and the second is amorphous SiO₂ with 4.1 OH per nm²"], "method": "Plane-wave PAW DFT, on periodic slabs. Learned potentials quenched any glass and proposed the poses and paths, and r²SCAN+rVV10 refined the lowest, so it gives the structures, bond lengths and charges. The other functionals' energies are single points on those structures, with hybrids only where the slab has a gap. A lower pose or path may exist, and only a few sorts of first reaction were searched.", "known_errors": "Such calculations failed our test of whether they predict a measured selectivity. A kinetic rule, which we fixed beforehand, turned their energies into a call of growth on one surface, on the other, or with no selectivity. It was right for 22 of 50 published cases (44%), where always saying “no selectivity” is right for 25. Of the 25 selective cases it got 6 and had 3 backwards, and it called 9 of the other 25 selective. Where all the functionals agreed it was right for 19 of 38. On 24 further cases it got 11, as does that same guess. This tests the slabs, the energies and that rule together, and says nothing of any one energy's accuracy. The simpler comparisons of rates that are given here weren't tested themselves, and neither they nor the methods' agreement should be read as a forecast of whether or where a film grows. Each surface is one small, ideal patch, which is taken to stay as it is. A rate is that of the most reactive site that was found, however scarce, so a face with few such sites can seem as reactive as one with many. Steps, grain boundaries, dirt, later reactions, the precursor's decomposition in the gas and the growth of nuclei are left out, so a ratio of first steps' rates isn't a film's selectivity. This method's transition states missed our check against measurements: r²SCAN+rVV10 put 18 of 19, mostly of small molecules on silicon and metals, lower against the gas than experiments do, and was off by 0.38 eV on average (76% of their mean size, or 3.7 decades in a rate at 250 °C), and rev-vdW-DF2 by 0.30 eV (59%). A second check judged r²SCAN+rVV10's mean errors by pass marks that we fixed beforehand. Its measurements are mostly of small molecules, and its desorptions mostly of weakly bound ones, near 200 K. The 55 free-energy barriers to desorption from metals were 22% off, mostly too high, which passes, but is no better than guessing one value for all (rev-vdW-DF2 was 30% off, mostly too low, and misses). Without Au and Ag r²SCAN+rVV10's error is 32%, which would miss. The 31 on bare oxides and graphite were 18% off, which passes (rev-vdW-DF2 was 29% off, and misses). The 20 prefactors of desorption were 1.5 decades off, mostly too high, which only just passes, but is no better than guessing one value for all. The 16 free-energy barriers to a first reaction on metals were 26% off, mostly too low, which misses (rev-vdW-DF2 was 26% off, mostly too low, and misses). The 14 free-energy barriers to a layer's decomposition on metals were 51% off, mostly too high, which misses, and is no better than guessing one value for all (rev-vdW-DF2 was 50% off, and misses). The worst was four times too high, in a perfect layer that left its fragments no free site, and 3 more layers gave no value. The 10 chances that a precursor reacts at a collision were 4.2 decades off, too high in 8, which misses, and is no better than guessing one value for all (rev-vdW-DF2 was 4.0 decades off, too high in 8, and misses). About half of those references are our estimates from the dose that saturates a face, whereas the calculation is for its best site. The 12 chances that H₂ or CH₄ reacts at a collision with a metal were 1.6 decades off, too high in 12, which passes (rev-vdW-DF2 was 1.0 decades off, too high in 10, and passes). The 43 full layers' densities were 27% off, which misses. On metals the outcome was right for 42 of 43 molecules that react on heating, and 18 of 27 that leave whole, which misses. Another 5 of its slowest cases hadn't ended. No rate was checked for a precursor of Mo, Ru or Hf, on a native oxide, or for any precursor on a layer. Our H-terminated Si(100) is taken to keep all its H, but a dimer's loss of H₂ costs only 2.2 eV on average in r²SCAN+rVV10. So a hot face has some bare dimers, whose reactions are left out, and can outweigh those that are given. The SiO₂ slab isn't in its lowest form. The values here count from the slab as it was prepared, unless they say otherwise.", "definitions": "Energies are electronic ones, in eV, with no zero-point term. A binding energy, a top and a reaction energy count from the surface and the molecule apart, and are negative where they lie lower. A reaction's top is its highest saddle, or what stands in for one, and its products may lie higher still. Its barrier is that top above the whole molecule's bound state, as it's given. No barrier was searched between that state and the gas or a path's start, so the desorption barrier is taken as the binding's size. A reaction's values are those of the site where its path was followed, and its product may lie lower at another. A table of the fastest reaction's rates takes each method's own fastest at each temperature. A star marks what is bound to the surface, and ·H a molecule or ligand that has taken up a hydrogen.", "rates": {"about": "Rates are by transition-state theory, from each named method's energies on r²SCAN+rVV10's structures, with a value for each temperature. The spread is the range of the methods' logarithms. rev-vdW-DF2 and optB88-vdW are close kin, so their agreement shows little. Gases are ideal, with their translation, rigid rotation, symmetry number and spin. Calculated vibrations are r²SCAN+rVV10's harmonic ones, of the whole molecule and of the surface's light atoms that it engages. A small imaginary one counts as real, and any under 50 cm⁻¹ is raised to that. Estimated vibrations come from a rule of ours, which turns a gas's rigid motions into soft vibrations and is fitted to calculated ones, so their prefactors are only typical ones. On 919 calculated states, most of them outside that fit, it misses the free energy's thermal part by 12% on average (about 13-fold in a rate at 280 °C), and by far more with bulky ligands, so it's shifted to match a like calculated state where there is one. Every site is taken to cover 0.2 nm², to match the calculated one, to ignore its neighbours and to trap each molecule that strikes it while it's empty. Desorption follows from that by detailed balance. “At once” marks a constant over kT/h, about 10¹³ s⁻¹, where this theory fails and no spread is given. A reaction's rate is how fast an unreacted site is converted for good, if that were its only reaction. A product can fall back until its by-product leaves, or until a further step uses it up, which is assumed to take a second. Only the time that a site spends unreacted is counted, so a rate can exceed that step's. The rate includes the wait for a molecule, so it can't exceed the collisions, and methods that all reach that limit may still differ on the barrier. Tunnelling, other conformers and a weakly bound molecule's free gliding are left out, so the spread isn't the whole error. These are single steps on an ideal face, and not rates of growth.", "celsius": [150, 250, 350], "pressures_Pa": {"precursor": 10}}, "surfaces": {"H-terminated Si": {"is": "Si(100)-(2×1), with one H on each dimer atom", "note": "This is the flat monohydride, whereas a wafer that was last cleaned in HF is rougher and richer in H.", "slab's_band_edges_from_the_vacuum_eV": {"r²SCAN+rVV10": {"highest_filled": -5.24, "lowest_empty": -3.56}, "HSE06-D3(BJ)": {"highest_filled": -5.49, "lowest_empty": -3.37}}}, "SiO₂": {"is": "amorphous SiO₂ with 4.1 OH per nm²", "note": "This is one patch of 1.5 nm² of one glass, whose sites differ from each other and from other patches'. It has strained small rings, and hollows about 5 Å deep.", "slab's_band_edges_from_the_vacuum_eV": {"r²SCAN+rVV10": {"highest_filled": -8.15, "lowest_empty": -1.93}, "HSE06-D3(BJ)": {"highest_filled": -9.09, "lowest_empty": -1.75}}}}, "precursor_on_the_clean_surfaces": {"SiO₂": {"cell": "1.45 nm², 101 atoms before the gas, 1×1 k-points and 540 eV", "whole_molecule": {"held_by": "1 bond between its Hf and the face's O and 2 hydrogen bonds between its O and the face's H", "shortest_distances_Å": {"its Hf to the face's O": 2.3, "its O to the face's H": 1.88}, "its_most_stretched_bond": "Hf–O, by 8%", "bader_charge_of_the_bound_molecule_e": -0.08, "binding_energy_eV": {"r²SCAN+rVV10": -1.58, "rev-vdW-DF2": -1.32, "optB88-vdW": -1.7, "HSE06-D3(BJ)": -1.44, "ωB97M-V": -1.6, "spread": "0.38 eV (24%)"}, "vibrations": "calculated", "desorption": {"log10_prefactor_per_second_at_250_C": 20.7, "log10_rate_constant_per_second": {"r²SCAN+rVV10": [3.1, 6.4, 8.7], "rev-vdW-DF2": [6.2, 9.0, 10.8], "optB88-vdW": [1.6, 5.3, 7.7], "HSE06-D3(BJ)": [4.7, 7.8, 9.8], "ωB97M-V": [2.8, 6.3, 8.6], "spread": [4.6, 3.7, 3.1]}}}, "fastest_reaction_by_r²SCAN+rVV10_at_250_C": {"equation": "O–H* + Hf(NO₃)₄ → O–Hf(NO₃)₃* + HNO₃", "sort": "exchange of its NO₃ with the face's O–H", "lengths_at_its_top_Å": {"O–H, parting": 0.97, "H–O, forming": 2.13, "Hf–O, forming": 2.3}, "barrier_eV": {"r²SCAN+rVV10": 1.09, "rev-vdW-DF2": 1.07, "optB88-vdW": 1.18, "HSE06-D3(BJ)": 1.09, "ωB97M-V": 1.05, "spread": "0.13 eV (12%)"}, "reaction_energy_with_the_by_product_in_the_gas_eV": {"r²SCAN+rVV10": -0.33, "rev-vdW-DF2": -0.19, "optB88-vdW": -0.35, "HSE06-D3(BJ)": -0.32, "ωB97M-V": -0.33, "spread": "0.16 eV (48%)"}, "the_same_with_the_product_settled_to_a_lower_form_which_the_rates_do_not_use_eV": {"r²SCAN+rVV10": -0.5, "rev-vdW-DF2": -0.39, "optB88-vdW": -0.57, "HSE06-D3(BJ)": -0.51, "ωB97M-V": -0.5, "spread": "0.18 eV (36%)"}, "desorption_barrier_of_the_by_product_eV": {"r²SCAN+rVV10": 0.69, "rev-vdW-DF2": 0.54, "optB88-vdW": 0.64, "HSE06-D3(BJ)": 0.54, "ωB97M-V": 0.65, "spread": "0.15 eV (22%)"}, "vibrations": "calculated", "log10_prefactor_per_second_at_250_C": 14.6}, "log10_rate_of_the_fastest_reaction_per_site_per_second": {"r²SCAN+rVV10": [1.3, 1.4, 0.9], "rev-vdW-DF2": [-0.6, -0.9, -1.2], "optB88-vdW": [0.1, 1.6, 1.0], "HSE06-D3(BJ)": [0.6, 0.1, -0.3], "ωB97M-V": [1.8, 2.0, 1.3], "spread": [2.4, 2.9, 2.5]}}}, "comparison": {"about": "These are calculated steps on ideal slabs, and no forecast of whether or where a film grows, even where the methods agree. A rule that we built on such steps called 22 of 50 published cases of selective deposition rightly (44%), where always saying “no selectivity” gets 25. What follows comes from the same states as the rates above. The precursor's uptake is how often an empty site gains it for at least a second. Where the bound molecule stays that long, every collision is assumed to count, less any that a calculated saddle before that state turns back. Otherwise it's the collisions times the chance of its likeliest reaction that leaves its central atom there. It has a range where a product can fall back or carry that atom off, or where the whole molecule, if it ignored its neighbours, would fill most sites but leaves within a second, as the further step that uses that state up takes a second or no time. Where r²SCAN+rVV10 has a by-product leave within that second, its calculated exit is the further step, and gives no range.", "log10_of_the_precursor's_uptake_on_H-terminated Si_over_that_on_SiO₂": {"r²SCAN+rVV10": ["-19.6 to -17.9", -14.0, -11.3], "rev-vdW-DF2": [-13.6, -11.0, -9.2], "optB88-vdW": ["-15.5 to -14.0", -11.3, -9.5], "HSE06-D3(BJ)": [-15.2, -12.1, -9.9], "spread": [6.0, 3.0, 2.1]}, "at_250_C": "By r²SCAN+rVV10, on H-terminated Si the precursor is taken up by reacting (Si–H* + Hf(NO₃)₄ → Si–Hf(NO₃)₃* + HNO₃), at under 10^-10 s⁻¹. On H-terminated Si a reaction whose path wasn't found could be faster. On SiO₂ the precursor is taken up by reacting (O–H* + Hf(NO₃)₄ → O–Hf(NO₃)₃* + HNO₃), at about 10^1 s⁻¹. Its calculated uptake is at least tenfold faster on SiO₂ by all 4 methods."}, "run_times": {"about": "Measured hours of all the calculations that this pair draws on, most of which other records share. A card is a GPU.", "programs": ["dft", "dft", "PET-MAD-S 1.6.0", "dft-python", "simple-dftd3 1.7"], "r²SCAN+rVV10": {"core_hours": 314.63, "card_hours": 0.27}, "rev-vdW-DF2": {"core_hours": 13.74}, "optB88-vdW": {"core_hours": 13.33}, "HSE06-D3(BJ)": {"core_hours": 33.17, "card_hours": 0.04}, "ωB97M-V": {"core_hours": 48.17, "card_hours": 0.11}, "searches, and other runs": {"core_hours": 127.93, "card_hours": 0.18}}}